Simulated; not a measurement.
{"formula": "W", "space_group": "Im-3m", "property": "sound speeds, the Debye temperature, and rough estimates of the thermal conductivity", "method": {"name": "Christoffel's equation for sound, starting from the crystal as relaxed in revPBE", "program": "dft", "run_in": "revPBE", "by_quantity": ["Debye temperature, longitudinal speed of sound, transverse speed of sound: revPBE, from the elastic constants"], "in_general": "The elastic constants, from strained cells in the ground state's own method, give the speeds and the Debye temperature. Cahill's model gives the conductivity of a glass, and Slack's formula a rough one for the crystal, with no scattering calculated and the anharmonicity guessed from Poisson's ratio. In our test on 51 measured crystals, with r²SCAN's elastic constants, Slack's was typically off by a factor of 2.6, either way. The ground state's own program gives the stresses. Our own scripts fit the elastic constants to them, and apply the published formulas."}, "values": {"longitudinal_sound_speed_of_a_polycrystal_in_km/s": 5.14, "shear_sound_speed_of_a_polycrystal_in_km/s": 2.81, "Debye_mean_of_the_sound_speeds_in_km/s": 3.13, "highest_sound_speed_in_any_direction_in_km/s": 5.21, "lowest_sound_speed_in_any_direction_in_km/s": 2.75, "acoustic_impedance_of_a_polycrystal_in_MRayl": 96.4, "Debye_temperature_from_the_elastic_constants_in_K": 368, "least_lattice_thermal_conductivity_at_300_K_by_Cahill's_model_in_W/(m_K)": 0.84, "lattice_thermal_conductivity_at_300_K_by_Slack's_formula_in_W/(m_K)": null}, "structure": {"cell": {"a": 3.193}, "sites": [["W", "2a", 0, 0, 0]], "relaxed_in": "revPBE", "starting_structure": "a measured one from the Crystallography Open Database"}, "notes_on_the_results": {"notes": ["Sound, from the elastic constants by the DFT code's revPBE: in a polycrystal 5.14 km/s lengthwise and 2.81 in shear, from a bulk modulus of 298 GPa, a shear modulus of 148 GPa and a density of 18.75 g/cm³. Its acoustic impedance is 96.4 MRayl.", "The three waves' speeds in km/s are 5.21, 2.75 and 2.75 along a. Over all directions they range from 2.75 to 5.21.", "Debye temperature: 368 K, from a mean speed of 3.13 km/s, which is over the single crystal's directions and weights the slowest waves most.", "Cahill's model gives 0.84 W/(m K) at 300 K for the conductivity that its lattice would have as a glass, which is roughly the least that it could have.", "In revPBE it is a metal, whose electrons carry and scatter heat, so Slack's estimate is left out."]}, "run_times": {"this_calculation": ["revPBE relaxation in a fixed cell for the elastic constants, 2 runs (1 atom, 29×29×29 k-mesh, 1 step): 6 s each on 4 vCPUs (AMD EPYC)."]}}